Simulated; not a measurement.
{"formula": "Ag3Ni2O4", "space_group": "P6_3/mmc", "property": "magnetic ordering temperature, exchange couplings and magnons", "method": {"name": "r²SCAN linear response, with a classical Monte Carlo", "program": "The DFT code and UppASD 6.0.2"}, "notes": ["These values belong to the calculated collinear order, which may well not be the real one, and another order would have others.", "The spins are turned slightly, with all the electrons free to relax, and the energy is mapped on E = −Σ J e·e over pairs of unit vectors, so a positive J favours parallel spins.", "The response leaves out the U with which the crystal was relaxed.", "The Curie–Weiss temperature is much rougher than an ordering temperature, and can have the wrong sign where couplings compete.", "A coupling's neighbours are the number of such pairs that an atom of its first site has, on average.", "The remaining notes are on the crystal's structure and ground state.", "r²SCAN+U can choose the wrong magnetic order, or give one to a crystal that really has none."], "caution": "Some of these results are doubtful; see the notes after them.", "values": {"neel_temperature_K": 154, "mean_field_temperature_K": 196, "curie_weiss_temperature_K": 180, "model_keeps_the_order": true, "magnon_bandwidth_meV": 182, "mean_spins_with_what_they_induce_μB": {"Ni": 1.1}, "chief_couplings": [{"pair": "Ni–Ni", "distance_Å": 2.95, "neighbours": 6, "spins": "parallel", "J_meV": 2.04}, {"pair": "Ni–Ni", "distance_Å": 5.11, "neighbours": 6, "spins": "parallel", "J_meV": -1.68}, {"pair": "Ni–Ni", "distance_Å": 5.91, "neighbours": 6, "spins": "parallel", "J_meV": 6.9}, {"pair": "Ni–Ni", "distance_Å": 6.76, "neighbours": 6, "spins": "parallel", "J_meV": 0.45}, {"pair": "Ni–Ni", "distance_Å": 8.48, "neighbours": 6, "spins": "parallel", "J_meV": 0.55}, {"pair": "Ni–Ni", "distance_Å": 8.86, "neighbours": 6, "spins": "parallel", "J_meV": -1.19}, {"pair": "Ni–Ni", "distance_Å": 9.08, "neighbours": 6, "spins": "opposed", "J_meV": 0.61}, {"pair": "Ni–Ni", "distance_Å": 11.61, "neighbours": 3, "spins": "opposed", "J_meV": -1.08}]}, "structure": {"cell": {"a": 2.953, "c": 27.931}, "sites": [["Ag", "2c", "1/3", "2/3", 0.25], ["Ag", "4f", "1/3", "2/3", 0.0405], ["Ni", "4f", "1/3", "2/3", 0.6411], ["O", "4e", 0, 0, 0.1029], ["O", "4f", "1/3", "2/3", 0.1765]], "relaxed_in": "r²SCAN+U (U = 2.4 eV on Ni)", "starting_structure": "a measured one from the Crystallography Open Database"}, "ground_state": {"method": "r²SCAN+U", "program": "dft", "energy_above_hull_meV_per_atom": 20, "magnetic_order": "antiferromagnetic", "kind_of_order_is_decided_in_this_method": false}, "notes_on_the_results": {"notes": ["An oxide or a halide without a gap is often a false metal, whose couplings can be far from the real crystal's.", "In this calculation it is a metal.", "All of one atom's couplings add up to: Ni +50.8 meV. In such a sum each counts as positive where it favours this order. The model fades them out between 12 and 24 Å, and each sum is of the faded ones, though the chief couplings are given whole. In the model, parallel spins lie 2.1 meV per spin above this order, with the structure held.", "In the model this order is stable against every small turn, so no spiral, canting or other order lies lower.", "Moments this small change their size as they turn, which the model leaves out, so the temperatures may be wrong by a factor of two or more. Couplings that oppose this order cancel 36% of those that favour it. The Monte Carlo's figure is sensitive to errors in that share.", "The magnons are from linear spin-wave theory without anisotropy, and long waves travel at 12 km/s in the fastest direction. The long waves' speed in the slowest direction couldn't be settled. But the long waves depend too much on distant couplings for that to be given as a value. The higher magnons would be broadened by the electrons' spin flips. The model holds these small moments at a fixed size, so its magnons may be far off.", "The response is on a k-mesh of 578 points, with a smearing of 0.1 eV.", "A metal's distant couplings converge slowly. In our test on 142 metals of up to 16 atoms, by the force theorem, a k-mesh 1.5 times as fine, with the couplings faded out by 36 Å, changed the mean-field temperature by a median 1%. It changed those stiffnesses and magnon speeds that we would give as values by a median 3%, and one in ten by over 14%, and it reversed the order's stability against small turns in 9 of the metals.", "The remaining notes are on the crystal's structure and ground state.", "The magnetic order is undecided, since the lowest states are too close to rank with confidence.", "The crystal comes out as a metal with its U, which suits insulators: a U favours moments, and an order of charges or orbitals that would open a gap can be missed."]}, "run_times": {"this_property": ["r²SCAN single point (18 atoms, 81 k-points, spin-polarised, light settings): 32 s on 4 vCPUs (AMD EPYC).", "r²SCAN single point with exchange couplings (18 atoms, 578 k-points, spin-polarised): 12 min on 16 vCPUs (Intel Xeon).", "UppASD, classical Heisenberg Monte Carlo temperature scan with the model's ground state and spin waves (4 spins and 2,200 couplings per cell, supercells of some thousands of spins): 14 min on 2 vCPUs (AMD EPYC).", "Together these used 3.7 vCPU-hours."]}}